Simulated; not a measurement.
{"formula": "La3Ga2Si", "space_group": "Pnma", "property": "orbital make-up of the electronic states", "method": {"name": "r²SCAN, with Löwdin's projections of the states", "program": "our DFT code", "known_error": "In our tests on 61 crystals, our DFT code and VASP agreed within 0.05 eV on a centre and 1 point on a share nine times in ten, but another choice of orbitals often changes a share by 10 to 60% of itself, and typically moves a centre by 0.1 eV, or by 0.3 for an early metal's d and 0.7 for a metal's p."}, "notes": ["Our DFT code projects the states on free atoms' orbitals, made orthogonal by Löwdin's method, and our own script averages over energy, so counts and shares are approximate.", "A shell's centre is the mean energy of the middle 80% of its filled states, over all its element's atoms, and its marks are the means around their 10% and 90% points. Its count includes its share of the bonds, so a formally empty shell has one too.", "Energies are from the Fermi level, and states are counted down to −12 eV, or −17 for La 5d, Ga 4s, Ga 4p and Si 3p. A shell may have gaps between its marks, so its centre is a mean and needn't be a level. Weight in a distant band can pull a mark far out, and the centre too.", "Densities of states are of both spins, and are converged to about 5%, except beside narrow peaks and in dips. Those at the Fermi level are averaged over about 0.1 eV, so beside a steep edge they take in its tail.", "The rest of the states lies in shells that aren't named, such as most elements' outer s, or in no orbital, as between the atoms. Most metals' empty p shells aren't projected on, so their neighbours' counts and shares take in part of that weight.", "The d shell of La is wide enough to take in part of the neighbours' states, so its weight in the filled states and at the Fermi level can be too high.", "The f shell of La is empty in the free atom, so its count is mixed in from other states, and its weight in the filled states and at the Fermi level depends much on the projection."], "caution": "The crystal's structure or ground state is in some doubt; see the notes after the results.", "values": {"filled_shells": {"La 5d": {"electrons_per_atom": 2.1, "centre_eV": -1.54, "lower_mark_eV": -5.7, "upper_mark_eV": -0.3}, "La 4f": {"electrons_per_atom": 0.1, "centre_eV": -1.24, "lower_mark_eV": -4.3, "upper_mark_eV": -0.2}, "Ga 4s": {"electrons_per_atom": 1.2, "centre_eV": -5.86, "lower_mark_eV": -8.2, "upper_mark_eV": -2.9}, "Ga 4p": {"electrons_per_atom": 2.2, "centre_eV": -1.59, "lower_mark_eV": -5.0, "upper_mark_eV": -0.4}, "Si 3p": {"electrons_per_atom": 2.8, "centre_eV": -2.71, "lower_mark_eV": -6.3, "upper_mark_eV": -1.0}}, "states_at_the_fermi_level_per_eV_per_atom": 0.58, "mean_states_per_eV_per_atom_in_ranges_from_the_fermi_level": {"−1.5 to 0 eV": 0.85, "−0.3 to 0 eV": 0.73, "0 to 0.3 eV": 0.72, "0 to 1.5 eV": 0.79}, "shares_at_the_fermi_level_percent": {"La 5d": 62, "Ga 4p": 21, "La 4f": 5, "Si 3p": 4, "Ga 4s": 1, "the rest": 7}, "states_at_the_fermi_level_per_eV_per_atom_of_its_element": {"La 5d": 0.73, "La 4f": 0.06, "Ga 4s": 0.012, "Ga 4p": 0.37, "Si 3p": 0.14}}, "structure": {"cell": {"a": 12.419, "b": 4.234, "c": 12.763}, "sites": [["La", "4c", 0.0717, 0.25, 0.1268], ["La", "4c", 0.1993, 0.25, 0.7939], ["La", "4c", 0.3866, 0.25, 0.0558], ["Ga", "4c", 0.3051, 0.25, 0.4861], ["Ga", "4c", 0.4642, 0.25, 0.8126], ["Si", "4c", 0.1367, 0.25, 0.3712]], "relaxed_in": "r²SCAN", "starting_structure": "a calculated one from the Alexandria database"}, "ground_state": {"method": "r²SCAN", "program": "our DFT code", "energy_above_hull_meV_per_atom": 80, "magnetic_order": "ferromagnetic", "kind_of_order_is_decided_in_this_method": false}, "notes_on_the_results": {"notes": ["Within 1.5 eV of the Fermi level the density of states, per eV and atom and averaged over about 0.1 eV, is highest (1.16) at the upper end of that range. Within 1.5 eV of the Fermi level it is lowest (0.58) at the Fermi level.", "The remaining notes are on the crystal's structure and ground state.", "The magnetic order is undecided, since a rougher run with opposed spins, which are slight within the atomic spheres, ended near or below parallel spins and wasn't followed up. DFT often gives a metal weak moments that the real one lacks, so this one's may not be real."]}, "run_times": {"this_property": ["Our DFT code, r²SCAN single point with density of states (24 atoms, 81 k-points, 576-point k-mesh for the density of states, spin-polarised): 12 min on 32 vCPUs (Intel Xeon)."]}}